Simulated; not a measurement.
{"material": "amorphous Al₁O₀.₆N₀.₆ on Si", "family": "amorphous insulators on silicon, germanium and other cubic channels", "design": {"channel": "Si", "host": "Al", "guest": null, "share": 0.1, "nitrogen": 0.5}, "what": "one periodic stack of amorphous Al₁O₀.₆N₀.₆ and Si(001), with two interfaces", "formula": "Al71N49O49Si88", "method": "A stack is periodic, with two abrupt interfaces on Si(001), and has no native oxide, interlayer, hydrogen or fixed charge. The insulator has just enough extra anions to take the electrons of the faces' cut bonds. The insulator was melted and quenched between the faces by the learned potential PET-MAD, with every mass set to 25 u, under restraints that keep the channel whole, its back bonds free of anions, the anions apart and the film unpolarised. Then r²SCAN relaxed it for up to about eight steps at one k-point, with the channel's inner planes held, and lined up the two sides by the potentials at their atoms. The insulator's edges are medians over 6 cells of the glass alone, which PET-MAD quenched and r²SCAN relaxed. They are from PBE0 with 1/ε∞ of exact exchange, in one snapshot of PET-MAD's zero-point and 300 K vibrations. The channel's edges are HSE06's at r²SCAN's lattice, with the valence edge raised as spin–orbit coupling raises r²SCAN's. The code is our DFT code, but for the channel's lattice and spin–orbit shift and the glass's ε∞, which are VASP's.", "check_against_measurements": {"summary": "This method failed its check, against internal photoemission from one group on 12 channels and photoemission from seven groups on silicon. Between channels, a change in the insulator's conduction edge over the channel's valence edge was 0.68 eV off (root mean square), where 0.5 was allowed and predicting no change gives 0.70. A change of insulator was 0.69 eV off for electrons, against 0.64, and 0.87 for holes, against 0.92. Without silica, both were about twice as far off as predicting no change. Against internal photoemission, the conduction edges of insulators other than silica lay 0.5 eV too low on silicon, on average, and 0.5 eV too high on germanium. Barriers for holes were 0.7 eV too high on average, and Al₂O₃'s and HfO₂'s on silicon 0.9 to 2.3 eV too high. Nine of the alloy channels weren't compared, SiGe among them. The channel's gap, which the barrier for electrons subtracts, is unchecked, as are the density, the permittivity and the bonds.", "properties": {}}, "caveats": ["The potential feels no long-range field, and it sets where the ions near the interface end up, and so the interface's dipole. Melting eight pairs again in r²SCAN moved their mean barriers by up to 0.7 eV, and the standard errors leave that out.", "A stack has a gap if r²SCAN gives it over 0.3 eV at its one k-point. The others are averaged in, and the mean is unsound if they are the majority.", "By our own rule, a cell is partly crystallised if its cations' strongest Bragg peak is over half a perfect crystal's. Glassy ones have 0.15 to 0.4 of it, and some lie between.", "The hybrid's gaps of these glasses can miss those of real films by about 2 eV either way. Silica's is 9.9 eV against a measured 8.9 (Afanas'ev and Stesmans, 2000)."], "why_null": "On silicon, melts by this potential put the conduction edges of Al₂O₃, AlN and ZrO₂ 0.9 to 1.7 eV below those from internal photoemission, so such melts' barriers are left null where the cations are mostly Al or mostly Zr.", "against_photoemission": "This very pair wasn't compared. In the check's Al₂O₃ on Si, the insulator's conduction edge over the channel's valence edge is 1.37 eV below the median of 4 series of measurements (whose values span 0.6 eV), and the barrier for holes is 1.87 eV above the median of 6 series of measurements (whose values span 1.0 eV). In the check's AlN on Si, the insulator's conduction edge over the channel's valence edge is 1.70 eV below one group's measured value, and the barrier for holes is 0.53 eV below what follows from that group's gap of the insulator. Nitrogen moves the valence edge, and this design may miss by another amount.", "this_stack": {"electron_barrier_ev": null, "hole_barrier_ev": null, "r2scan_gap_at_one_k_point_ev": 0.654}, "mean_of_all_stacks": {"electron_barrier_ev": null, "hole_barrier_ev": null, "percent_with_a_gap": 70.0}, "partly_crystallised": false, "strongest_bragg_peak_of_the_cations": 0.246, "mean_atom_of_the_channel_faces": {"bonds_to_insulator_anions": 1.875, "bonds_to_insulator_cations": 0.25, "bonds_along_the_face": 0.0, "share_with_under_four_bonds": 0.125}, "largest_force_left_ev_angstrom": 0.08, "quench_ps": 13.8, "structure_from_learned_potential": {"lattice_angstrom": [[10.88, 0.0, 0.0], [0.0, 10.88, 0.0], [0.0, 0.0, 32.003]], "sites_fractional": [["Si", 0.9831, 0.0002, 0.4157], ["Si", 0.278, 0.278, 0.4387], ["Si", 0.9654, 0.4937, 0.4311], ["Si", 0.2349, 0.751, 0.4257], ["Si", 0.497, 0.9965, 0.4449], ["Si", 0.766, 0.286, 0.4201], ["Si", 0.4718, 0.4937, 0.4222], ["Si", 0.7824, 0.7906, 0.4234], ["Si", 0.1233, 0.3768, 0.3921], ["Si", 0.3733, 0.1227, 0.3937], ["Si", 0.1247, 0.8799, 0.3802], ["Si", 0.3667, 0.6348, 0.3817], ["Si", 0.6234, 0.3938, 0.3804], ["Si", 0.8702, 0.1397, 0.3774], ["Si", 0.6271, 0.8979, 0.3881], ["Si", 0.8733, 0.632, 0.3827], ["Si", 0.009, 0.2588, 0.3409], ["Si", 0.2577, 0.0065, 0.3421], ["Si", 0.0028, 0.7481, 0.3393], ["Si", 0.2432, 0.4989, 0.3425], ["Si", 0.4993, 0.2464, 0.3441], ["Si", 0.7467, 0.0056, 0.3393], ["Si", 0.5048, 0.7609, 0.343], ["Si", 0.7527, 0.5085, 0.3384], ["Si", 0.125, 0.125, 0.2975], ["Si", 0.375, 0.375, 0.2975], ["Si", 0.125, 0.625, 0.2975], ["Si", 0.375, 0.875, 0.2975], ["Si", 0.625, 0.125, 0.2975], ["Si", 0.875, 0.375, 0.2975], ["Si", 0.625, 0.625, 0.2975], ["Si", 0.875, 0.875, 0.2975], ["Si", 0.0, 0.0, 0.255], ["Si", 0.25, 0.25, 0.255], ["Si", 0.0, 0.5, 0.255], ["Si", 0.25, 0.75, 0.255], ["Si", 0.5, 0.0, 0.255], ["Si", 0.75, 0.25, 0.255], ["Si", 0.5, 0.5, 0.255], ["Si", 0.75, 0.75, 0.255], ["Si", 0.125, 0.375, 0.2125], ["Si", 0.375, 0.125, 0.2125], ["Si", 0.125, 0.875, 0.2125], ["Si", 0.375, 0.625, 0.2125], ["Si", 0.625, 0.375, 0.2125], ["Si", 0.875, 0.125, 0.2125], ["Si", 0.625, 0.875, 0.2125], ["Si", 0.875, 0.625, 0.2125], ["Si", 0.0, 0.25, 0.17], ["Si", 0.25, 0.0, 0.17], ["Si", 0.0, 0.75, 0.17], ["Si", 0.25, 0.5, 0.17], ["Si", 0.5, 0.25, 0.17], ["Si", 0.75, 0.0, 0.17], ["Si", 0.5, 0.75, 0.17], ["Si", 0.75, 0.5, 0.17], ["Si", 0.125, 0.125, 0.1275], ["Si", 0.375, 0.375, 0.1275], ["Si", 0.125, 0.625, 0.1275], ["Si", 0.375, 0.875, 0.1275], ["Si", 0.625, 0.125, 0.1275], ["Si", 0.875, 0.375, 0.1275], ["Si", 0.625, 0.625, 0.1275], ["Si", 0.875, 0.875, 0.1275], ["Si", 0.0049, 0.9951, 0.0826], ["Si", 0.2507, 0.2498, 0.0863], ["Si", 0.0049, 0.4942, 0.0842], ["Si", 0.2527, 0.7461, 0.0824], ["Si", 0.4965, 0.0027, 0.0848], ["Si", 0.7507, 0.251, 0.0837], ["Si", 0.5022, 0.4973, 0.0824], ["Si", 0.7489, 0.7487, 0.0869], ["Si", 0.1368, 0.3718, 0.0407], ["Si", 0.3682, 0.1252, 0.0431], ["Si", 0.127, 0.8638, 0.0381], ["Si", 0.3756, 0.62, 0.0374], ["Si", 0.6272, 0.369, 0.0386], ["Si", 0.8863, 0.1377, 0.0406], ["Si", 0.6221, 0.8741, 0.0444], ["Si", 0.8694, 0.6172, 0.0464], ["Si", 0.0393, 0.2314, 0.9947], ["Si", 0.2307, 0.0174, 0.9982], ["Si", 0.9735, 0.7451, 0.001], ["Si", 0.2786, 0.468, 0.9925], ["Si", 0.4865, 0.2509, 0.9983], ["Si", 0.796, 0.9619, 0.0161], ["Si", 0.5306, 0.7252, 0.9999], ["Si", 0.7373, 0.5178, 0.9981], ["Al", 0.8794, 0.9259, 0.4968], ["Al", 0.2014, 0.6881, 0.8041], ["Al", 0.9143, 0.0639, 0.7191], ["N", 0.185, 0.1293, 0.8163], ["N", 0.2775, 0.1963, 0.9047], ["Al", 0.8999, 0.7101, 0.8779], ["Al", 0.078, 0.692, 0.6061], ["Al", 0.4323, 0.107, 0.6901], ["O", 0.6938, 0.5095, 0.6083], ["N", 0.4392, 0.4231, 0.6213], ["O", 0.5034, 0.7785, 0.9503], ["N", 0.3135, 0.2142, 0.6655], ["N", 0.0982, 0.5319, 0.7112], ["Al", 0.0185, 0.0106, 0.6349], ["Al", 0.3388, 0.8632, 0.7408], ["O", 0.0214, 0.1241, 0.8866], ["Al", 0.7014, 0.7846, 0.8494], ["Al", 0.2319, 0.6161, 0.6861], ["Al", 0.665, 0.1695, 0.9196], ["Al", 0.1149, 0.9759, 0.5602], ["Al", 0.858, 0.8593, 0.5801], ["N", 0.3223, 0.043, 0.7311], ["O", 0.8615, 0.3812, 0.4512], ["Al", 0.9695, 0.5647, 0.6755], ["N", 0.0253, 0.8717, 0.5984], ["O", 0.9987, 0.568, 0.4732], ["Al", 0.0219, 0.1166, 0.8306], ["N", 0.225, 0.7463, 0.4765], ["O", 0.8072, 0.0687, 0.929], ["N", 0.2123, 0.4855, 0.9441], ["Al", 0.5586, 0.546, 0.6368], ["N", 0.5838, 0.6855, 0.5413], ["O", 0.7755, 0.7415, 0.5996], ["Al", 0.5504, 0.8158, 0.6756], ["Al", 0.5066, 0.1817, 0.8296], ["N", 0.8887, 0.2834, 0.6059], ["Al", 0.3551, 0.135, 0.5206], ["N", 0.2925, 0.4968, 0.5332], ["O", 0.3869, 0.3623, 0.9856], ["Al", 0.1713, 0.4301, 0.7503], ["Al", 0.2496, 0.2548, 0.8504], ["N", 0.5043, 0.0901, 0.4933], ["O", 0.7643, 0.2433, 0.5287], ["N", 0.4672, 0.7641, 0.7219], ["Al", 0.7596, 0.4622, 0.8896], ["Al", 0.6393, 0.6891, 0.9273], ["Al", 0.8502, 0.7741, 0.7036], ["N", 0.1145, 0.1057, 0.9746], ["N", 0.5231, 0.3399, 0.5281], ["Al", 0.4966, 0.3019, 0.5821], ["N", 0.6409, 0.6288, 0.9815], ["Al", 0.7708, 0.2669, 0.8357], ["O", 0.7635, 0.4295, 0.8317], ["N", 0.1117, 0.1098, 0.5983], ["O", 0.7396, 0.092, 0.73], ["Al", 0.0496, 0.4934, 0.8431], ["O", 0.4283, 0.95, 0.8862], ["Al", 0.4207, 0.101, 0.9185], ["Al", 0.1767, 0.3328, 0.9209], ["Al", 0.5267, 0.6196, 0.8431], ["N", 0.8441, 0.5151, 0.5437], ["Al", 0.0385, 0.2596, 0.5808], ["N", 0.8467, 0.7501, 0.8251], ["N", 0.8937, 0.8936, 0.4411], ["O", 0.2751, 0.7278, 0.9149], ["Al", 0.5818, 0.949, 0.518], ["O", 0.3815, 0.5507, 0.8574], ["Al", 0.0757, 0.1558, 0.4939], ["O", 0.5202, 0.2393, 0.7124], ["N", 0.0092, 0.3156, 0.9479], ["Al", 0.7173, 0.6249, 0.5668], ["N", 0.0161, 0.4453, 0.7868], ["Al", 0.1856, 0.3642, 0.5295], ["O", 0.1831, 0.9386, 0.879], ["Al", 0.314, 0.1582, 0.7777], ["O", 0.9031, 0.2095, 0.8091], ["Al", 0.173, 0.0652, 0.9181], ["Al", 0.6561, 0.2249, 0.7446], ["O", 0.2319, 0.2775, 0.7448], ["O", 0.7328, 0.9748, 0.5079], ["O", 0.0056, 0.6425, 0.9647], ["O", 0.7154, 0.843, 0.6859], ["O", 0.0851, 0.649, 0.5509], ["Al", 0.4364, 0.9015, 0.8318], ["Al", 0.9463, 0.8344, 0.7904], ["N", 0.306, 0.982, 0.953], ["N", 0.1276, 0.6496, 0.8564], ["O", 0.2534, 0.9994, 0.5251], ["O", 0.9882, 0.8253, 0.9061], ["Al", 0.4874, 0.5955, 0.7302], ["Al", 0.9045, 0.2515, 0.665], ["N", 0.5517, 0.0003, 0.6617], ["N", 0.2387, 0.2322, 0.4908], ["N", 0.8698, 0.072, 0.6622], ["Al", 0.6147, 0.2265, 0.5012], ["N", 0.5404, 0.1667, 0.958], ["O", 0.2198, 0.7763, 0.7123], ["Al", 0.8524, 0.4588, 0.6032], ["N", 0.7545, 0.7942, 0.9047], ["Al", 0.2806, 0.4868, 0.5989], ["Al", 0.5738, 0.7061, 0.4862], ["Al", 0.0794, 0.8536, 0.7051], ["Al", 0.7162, 0.008, 0.6816], ["N", 0.5279, 0.5307, 0.788], ["N", 0.8786, 0.8678, 0.9852], ["N", 0.2173, 0.6173, 0.6297], ["N", 0.9917, 0.2189, 0.7186], ["N", 0.1812, 0.3475, 0.5894], ["N", 0.2885, 0.8405, 0.801], ["N", 0.7575, 0.3633, 0.7482], ["Al", 0.9877, 0.5838, 0.7541], ["O", 0.1061, 0.0057, 0.6834], ["Al", 0.8555, 0.9054, 0.9296], ["N", 0.9324, 0.8982, 0.7362], ["Al", 0.4782, 0.763, 0.5767], ["Al", 0.3836, 0.4573, 0.8101], ["O", 0.7164, 0.7194, 0.4616], ["N", 0.0213, 0.2973, 0.5226], ["Al", 0.234, 0.6542, 0.5279], ["O", 0.0577, 0.0994, 0.4441], ["Al", 0.9105, 0.2027, 0.9165], ["N", 0.1607, 0.392, 0.8669], ["Al", 0.5995, 0.0276, 0.6062], ["O", 0.5518, 0.1502, 0.8801], ["O", 0.6166, 0.1909, 0.5979], ["O", 0.6771, 0.2188, 0.4518], ["Al", 0.7477, 0.48, 0.7047], ["Al", 0.139, 0.7867, 0.8917], ["O", 0.8941, 0.7918, 0.5276], ["N", 0.5469, 0.7819, 0.8335], ["O", 0.6436, 0.2212, 0.8028], ["Al", 0.2515, 0.5655, 0.8925], ["N", 0.4802, 0.861, 0.4779], ["O", 0.4395, 0.0514, 0.8074], ["Al", 0.9266, 0.315, 0.7629], ["O", 0.8093, 0.4778, 0.9535], ["Al", 0.2541, 0.2064, 0.6114], ["O", 0.2576, 0.5364, 0.7849], ["O", 0.5109, 0.5649, 0.4673], ["Al", 0.775, 0.1792, 0.58], ["Al", 0.4294, 0.4506, 0.502], ["N", 0.8489, 0.612, 0.7207], ["Al", 0.3749, 0.8516, 0.9264], ["O", 0.3774, 0.1794, 0.5748], ["N", 0.3261, 0.7683, 0.5546], ["O", 0.9926, 0.7475, 0.674], ["O", 0.7659, 0.0114, 0.5889], ["O", 0.9645, 0.5686, 0.6208], ["O", 0.0039, 0.0217, 0.52], ["O", 0.9244, 0.535, 0.8872], ["N", 0.384, 0.2899, 0.8156], ["O", 0.0216, 0.9571, 0.816], ["Al", 0.1914, 0.1534, 0.7055], ["Al", 0.1869, 0.9604, 0.8236], ["Al", 0.4225, 0.3688, 0.6795], ["N", 0.382, 0.3907, 0.4477], ["Al", 0.676, 0.4565, 0.7876], ["Al", 0.8675, 0.3687, 0.5136], ["O", 0.3507, 0.5057, 0.7072], ["O", 0.5289, 0.9293, 0.5706], ["O", 0.5204, 0.7136, 0.6306], ["N", 0.7751, 0.282, 0.8935], ["Al", 0.949, 0.6348, 0.5213], ["N", 0.587, 0.5096, 0.6924], ["Al", 0.3251, 0.8568, 0.5072], ["N", 0.6377, 0.5774, 0.8845], ["O", 0.8609, 0.4154, 0.6702], ["O", 0.0591, 0.7163, 0.7764], ["Al", 0.9753, 0.4943, 0.9441]]}, "structure_after_r2scan": {"lattice_angstrom": [[10.88, 0.0, 0.0], [0.0, 10.88, 0.0], [0.0, 0.0, 32.003]], "sites_fractional": [["Si", 0.9808, 0.9992, 0.4149], ["Si", 0.2769, 0.2754, 0.4378], ["Si", 0.9643, 0.4906, 0.4301], ["Si", 0.233, 0.7479, 0.4249], ["Si", 0.4946, 0.9914, 0.4439], ["Si", 0.7639, 0.2838, 0.4189], ["Si", 0.4704, 0.4915, 0.4212], ["Si", 0.7812, 0.7881, 0.423], ["Si", 0.1224, 0.3747, 0.3923], ["Si", 0.3702, 0.1194, 0.3936], ["Si", 0.124, 0.8802, 0.3801], ["Si", 0.3655, 0.6327, 0.381], ["Si", 0.6224, 0.3931, 0.38], ["Si", 0.8686, 0.1388, 0.3768], ["Si", 0.6266, 0.8968, 0.3882], ["Si", 0.8715, 0.63, 0.3826], ["Si", 0.0079, 0.258, 0.3405], ["Si", 0.2566, 0.0049, 0.3414], ["Si", 0.0022, 0.7468, 0.3394], ["Si", 0.2418, 0.4967, 0.3419], ["Si", 0.4986, 0.2448, 0.3439], ["Si", 0.7455, 0.0043, 0.3389], ["Si", 0.5041, 0.7606, 0.3427], ["Si", 0.7519, 0.5073, 0.338], ["Si", 0.125, 0.125, 0.2975], ["Si", 0.375, 0.375, 0.2975], ["Si", 0.125, 0.625, 0.2975], ["Si", 0.375, 0.875, 0.2975], ["Si", 0.625, 0.125, 0.2975], ["Si", 0.875, 0.375, 0.2975], ["Si", 0.625, 0.625, 0.2975], ["Si", 0.875, 0.875, 0.2975], ["Si", 0.0, 0.0, 0.255], ["Si", 0.25, 0.25, 0.255], ["Si", 0.0, 0.5, 0.255], ["Si", 0.25, 0.75, 0.255], ["Si", 0.5, 0.0, 0.255], ["Si", 0.75, 0.25, 0.255], ["Si", 0.5, 0.5, 0.255], ["Si", 0.75, 0.75, 0.255], ["Si", 0.125, 0.375, 0.2125], ["Si", 0.375, 0.125, 0.2125], ["Si", 0.125, 0.875, 0.2125], ["Si", 0.375, 0.625, 0.2125], ["Si", 0.625, 0.375, 0.2125], ["Si", 0.875, 0.125, 0.2125], ["Si", 0.625, 0.875, 0.2125], ["Si", 0.875, 0.625, 0.2125], ["Si", 0.0, 0.25, 0.17], ["Si", 0.25, 0.0, 0.17], ["Si", 0.0, 0.75, 0.17], ["Si", 0.25, 0.5, 0.17], ["Si", 0.5, 0.25, 0.17], ["Si", 0.75, 0.0, 0.17], ["Si", 0.5, 0.75, 0.17], ["Si", 0.75, 0.5, 0.17], ["Si", 0.125, 0.125, 0.1275], ["Si", 0.375, 0.375, 0.1275], ["Si", 0.125, 0.625, 0.1275], ["Si", 0.375, 0.875, 0.1275], ["Si", 0.625, 0.125, 0.1275], ["Si", 0.875, 0.375, 0.1275], ["Si", 0.625, 0.625, 0.1275], ["Si", 0.875, 0.875, 0.1275], ["Si", 0.0065, 0.9926, 0.0825], ["Si", 0.2529, 0.2473, 0.086], ["Si", 0.0061, 0.4928, 0.0843], ["Si", 0.2541, 0.744, 0.0825], ["Si", 0.4984, 1.0, 0.085], ["Si", 0.753, 0.248, 0.0838], ["Si", 0.5039, 0.4952, 0.0822], ["Si", 0.7501, 0.7467, 0.0868], ["Si", 0.137, 0.3694, 0.0403], ["Si", 0.37, 0.1207, 0.0428], ["Si", 0.1273, 0.8599, 0.0378], ["Si", 0.3754, 0.6161, 0.0368], ["Si", 0.6283, 0.3642, 0.0385], ["Si", 0.887, 0.1336, 0.04], ["Si", 0.6215, 0.87, 0.0436], ["Si", 0.8695, 0.6136, 0.0464], ["Si", 0.0414, 0.2263, 0.9945], ["Si", 0.2331, 0.0121, 0.9984], ["Si", 0.9744, 0.7395, 0.0011], ["Si", 0.2804, 0.4612, 0.9921], ["Si", 0.4874, 0.2457, 0.9983], ["Si", 0.7962, 0.9572, 0.0156], ["Si", 0.5326, 0.7189, 0.9996], ["Si", 0.7387, 0.5118, 0.9984], ["Al", 0.8795, 0.9217, 0.4959], ["Al", 0.2027, 0.6783, 0.8039], ["Al", 0.9161, 0.0551, 0.7188], ["N", 0.1864, 0.1197, 0.8159], ["N", 0.2791, 0.1874, 0.9039], ["Al", 0.899, 0.7006, 0.8775], ["Al", 0.0779, 0.6856, 0.606], ["Al", 0.4345, 0.0989, 0.6895], ["O", 0.694, 0.5031, 0.6075], ["N", 0.4395, 0.416, 0.6206], ["O", 0.5044, 0.7708, 0.95], ["N", 0.3157, 0.2066, 0.6646], ["N", 0.0996, 0.5224, 0.7106], ["Al", 0.0193, 0.004, 0.6342], ["Al", 0.3407, 0.8538, 0.7403], ["O", 0.0222, 0.1158, 0.8863], ["Al", 0.7025, 0.777, 0.8484], ["Al", 0.2328, 0.6074, 0.6855], ["Al", 0.6651, 0.1607, 0.9195], ["Al", 0.116, 0.9699, 0.5593], ["Al", 0.859, 0.8535, 0.5792], ["N", 0.3236, 0.0342, 0.7303], ["O", 0.8608, 0.3784, 0.45], ["Al", 0.9715, 0.5556, 0.6747], ["N", 0.0262, 0.8659, 0.5977], ["O", 0.9983, 0.5635, 0.4726], ["Al", 0.0235, 0.1072, 0.8306], ["N", 0.2264, 0.7422, 0.476], ["O", 0.8067, 0.0587, 0.928], ["N", 0.2128, 0.4768, 0.9435], ["Al", 0.5587, 0.5387, 0.6359], ["N", 0.5807, 0.6758, 0.5406], ["O", 0.7755, 0.7355, 0.5981], ["Al", 0.5521, 0.8073, 0.6748], ["Al", 0.5084, 0.1705, 0.8292], ["N", 0.8883, 0.2754, 0.6052], ["Al", 0.3553, 0.132, 0.5193], ["N", 0.2923, 0.4926, 0.5328], ["O", 0.3892, 0.3572, 0.9845], ["Al", 0.1728, 0.4209, 0.7496], ["Al", 0.2515, 0.2453, 0.8499], ["N", 0.5036, 0.086, 0.4919], ["O", 0.764, 0.2396, 0.5276], ["N", 0.4685, 0.7548, 0.721], ["Al", 0.7606, 0.4522, 0.8903], ["Al", 0.6395, 0.6801, 0.927], ["Al", 0.8526, 0.7652, 0.7028], ["N", 0.1196, 0.1026, 0.9745], ["N", 0.522, 0.3348, 0.527], ["Al", 0.4966, 0.2958, 0.5809], ["N", 0.6423, 0.6224, 0.9814], ["Al", 0.7718, 0.257, 0.836], ["O", 0.7642, 0.419, 0.8315], ["N", 0.1122, 0.1037, 0.5979], ["O", 0.7405, 0.083, 0.7292], ["Al", 0.0507, 0.4841, 0.8428], ["O", 0.4281, 0.9399, 0.8858], ["Al", 0.4217, 0.0923, 0.9187], ["Al", 0.1774, 0.3232, 0.9207], ["Al", 0.5287, 0.6089, 0.8433], ["N", 0.8435, 0.5099, 0.543], ["Al", 0.0388, 0.2535, 0.58], ["N", 0.8472, 0.7413, 0.8242], ["N", 0.8927, 0.8911, 0.4402], ["O", 0.2761, 0.7186, 0.9144], ["Al", 0.5817, 0.946, 0.5168], ["O", 0.3829, 0.5402, 0.857], ["Al", 0.0762, 0.152, 0.4932], ["O", 0.5227, 0.2309, 0.7117], ["N", 0.0099, 0.3085, 0.9472], ["Al", 0.7165, 0.6186, 0.5659], ["N", 0.0175, 0.4359, 0.7862], ["Al", 0.1851, 0.36, 0.5287], ["O", 0.1825, 0.9287, 0.8791], ["Al", 0.3154, 0.1479, 0.7774], ["O", 0.9041, 0.2, 0.809], ["Al", 0.1749, 0.0567, 0.9182], ["Al", 0.6578, 0.2158, 0.7443], ["O", 0.2322, 0.2675, 0.7443], ["O", 0.7331, 0.971, 0.5075], ["O", 0.0075, 0.6363, 0.9648], ["O", 0.7172, 0.8342, 0.6852], ["O", 0.0844, 0.6442, 0.5506], ["Al", 0.4376, 0.8914, 0.8317], ["Al", 0.9484, 0.8246, 0.7897], ["N", 0.3077, 0.9744, 0.9529], ["N", 0.1292, 0.6396, 0.8559], ["O", 0.2539, 0.9958, 0.5242], ["O", 0.9878, 0.8141, 0.9057], ["Al", 0.4888, 0.5862, 0.7296], ["Al", 0.9036, 0.2423, 0.6644], ["N", 0.5531, 0.9916, 0.661], ["N", 0.2386, 0.2287, 0.49], ["N", 0.8711, 0.0634, 0.6619], ["Al", 0.6142, 0.2222, 0.4999], ["N", 0.5399, 0.1613, 0.9575], ["O", 0.2207, 0.7682, 0.7117], ["Al", 0.852, 0.4518, 0.6025], ["N", 0.7545, 0.7849, 0.9036], ["Al", 0.2806, 0.4806, 0.598], ["Al", 0.5735, 0.7016, 0.4855], ["Al", 0.0811, 0.8457, 0.704], ["Al", 0.718, 0.9993, 0.6809], ["N", 0.5294, 0.5216, 0.7876], ["N", 0.8803, 0.8629, 0.985], ["N", 0.2167, 0.6096, 0.6292], ["N", 0.9908, 0.2111, 0.7178], ["N", 0.1814, 0.3415, 0.5885], ["N", 0.2897, 0.8311, 0.8005], ["N", 0.7585, 0.355, 0.7476], ["Al", 0.9895, 0.5743, 0.7534], ["O", 0.1074, 0.9984, 0.6828], ["Al", 0.8553, 0.8954, 0.9293], ["N", 0.9353, 0.8888, 0.7354], ["Al", 0.4777, 0.7573, 0.5759], ["Al", 0.3852, 0.4477, 0.8096], ["O", 0.7166, 0.717, 0.4617], ["N", 0.0216, 0.2926, 0.5222], ["Al", 0.2338, 0.6505, 0.5277], ["O", 0.0537, 0.0984, 0.4437], ["Al", 0.9112, 0.193, 0.9168], ["N", 0.1621, 0.3825, 0.8664], ["Al", 0.601, 0.0202, 0.6053], ["O", 0.5545, 0.1381, 0.8795], ["O", 0.6165, 0.1835, 0.5964], ["O", 0.6775, 0.2144, 0.4509], ["Al", 0.7489, 0.472, 0.7041], ["Al", 0.1392, 0.7766, 0.8918], ["O", 0.8945, 0.7871, 0.5266], ["N", 0.5482, 0.7712, 0.8327], ["O", 0.646, 0.2095, 0.8024], ["Al", 0.2523, 0.5552, 0.892], ["N", 0.4807, 0.8561, 0.4773], ["O", 0.4408, 0.0407, 0.8069], ["Al", 0.9273, 0.3059, 0.7625], ["O", 0.811, 0.4706, 0.9539], ["Al", 0.2545, 0.2005, 0.6104], ["O", 0.2593, 0.527, 0.7844], ["O", 0.5105, 0.5615, 0.4662], ["Al", 0.775, 0.1725, 0.5783], ["Al", 0.4295, 0.4472, 0.5011], ["N", 0.8515, 0.6031, 0.7197], ["Al", 0.3751, 0.8429, 0.9264], ["O", 0.377, 0.1744, 0.5737], ["N", 0.3242, 0.7659, 0.5548], ["O", 0.9947, 0.7396, 0.6728], ["O", 0.7672, 0.005, 0.5884], ["O", 0.9639, 0.561, 0.6202], ["O", 0.0045, 0.0167, 0.5195], ["O", 0.925, 0.5266, 0.887], ["N", 0.3861, 0.2794, 0.8148], ["O", 0.023, 0.948, 0.8153], ["Al", 0.1951, 0.1438, 0.7046], ["Al", 0.1884, 0.9509, 0.8238], ["Al", 0.4227, 0.3603, 0.6782], ["N", 0.3819, 0.3873, 0.4466], ["Al", 0.6775, 0.4473, 0.7875], ["Al", 0.8683, 0.3642, 0.5128], ["O", 0.3517, 0.496, 0.7064], ["O", 0.5308, 0.9229, 0.5694], ["O", 0.5211, 0.7064, 0.6297], ["N", 0.7757, 0.2734, 0.8937], ["Al", 0.9489, 0.6299, 0.5207], ["N", 0.5885, 0.5021, 0.6915], ["Al", 0.3252, 0.8526, 0.5069], ["N", 0.6384, 0.5664, 0.8847], ["O", 0.8611, 0.4065, 0.6693], ["O", 0.0604, 0.7058, 0.7762], ["Al", 0.9773, 0.4873, 0.9447]]}, "definitions": "The barrier for holes is the channel's valence edge less the insulator's, and that for electrons is the insulator's conduction edge less the channel's. By our own rule, the glass's valence edge passes over one filled level for every 20 anions, which in oxides usually puts it 0.2 to 0.7 eV under the highest, and with nitrogen can put it further. Its conduction edge passes over up to as many empty levels that are spread over fewer than ten atoms.", "run_times": ["r²SCAN and HSE06 on the channel's crystal in our DFT code (8 atoms): 26 s on 16 vCPUs (Intel Xeon).", "melt, quench and vibrations of the glass with PET-MAD, 6 runs (132 atoms): 2,852 to 2,933 s each on 4 vCPUs (AMD EPYC).", "r²SCAN relaxation of the glass in our DFT code, 6 runs (132 atoms): 133 to 817 s each on 16 vCPUs (AMD EPYC, Intel Xeon).", "levels of the glass in our DFT code, once with HSE06 and twice with dielectric-dependent PBE0, 6 runs (132 atoms): 118 to 254 s each on 16 vCPUs (AMD EPYC, Intel Xeon).", "melt and quench of the insulator on the channel with PET-MAD, 10 runs (257 atoms): 627 to 2,092 s each on 16 vCPUs (AMD EPYC, Intel Xeon).", "r²SCAN relaxation of the stack in our DFT code, 10 runs (257 atoms): 96 to 181 s each on 16 vCPUs (AMD EPYC, Intel Xeon)."]}